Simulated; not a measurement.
{"formula": "Ag2HgSiSe3S", "space_group": "Cm", "property": "orbital make-up of the electronic states", "method": {"name": "r²SCAN+rVV10, with Löwdin's projections of the states", "program": "our DFT code", "known_error": "In our tests on 61 crystals, our DFT code and VASP agreed within 0.05 eV on a centre and 1 point on a share nine times in ten, but another choice of orbitals often changes a share by 10 to 60% of itself, and typically moves a centre by 0.1 eV, or by 0.3 for an early metal's d and 0.7 for a metal's p."}, "notes": ["Our DFT code projects the states on free atoms' orbitals, made orthogonal by Löwdin's method, and our own script averages over energy, so counts and shares are approximate.", "A shell's centre is the mean energy of the middle 80% of its filled states, over all its element's atoms, and its marks are the means around their 10% and 90% points. Its count includes its share of the bonds, so a formally empty shell has one too.", "Energies are from the valence-band top, and states are counted down to −12 eV, or −17 for Hg 5d, Si 3p, Se 4p and S 3p. A shell may have gaps between its marks, so its centre is a mean and needn't be a level. Weight in a distant band can pull a mark far out, and the centre too.", "The shares of the highest filled and the lowest empty state are means over any states that are degenerate with them. Those within 0.3 eV can differ, since a flatter band nearby can outweigh that state.", "These states are calculated without spin–orbit coupling, which would split Hg 5d and Se 4p.", "The remaining notes are on the crystal's structure and ground state.", "r²SCAN+rVV10 puts Cu's and Ag's filled d levels too high, so such a compound's gap is typically 0.6 to 1.1 eV too narrow, and can close."], "caution": "Some of these results are doubtful; see the notes after them.", "structure": {"cell": {"a": 8.231, "b": 8.087, "c": 7.086, "beta": 124.68}, "sites": [["Ag", "4b", 0, 0.2214, 0], ["Hg", "2a", 0.583, 0, 0.4999], ["Si", "2a", 1.0373, 0, 0.4787], ["Se", "2a", 0.6978, 0, 0.2219], ["Se", "4b", 0.1248, 0.2212, 0.7218], ["S", "2a", 0.165, 0, 0.2922]], "relaxed_in": "r²SCAN+rVV10", "starting_structure": "a calculated one from the Open Quantum Materials Database"}, "values": {"filled_shells": {"Ag 4d": {"electrons_per_atom": 9.8, "centre_eV": -3.39, "lower_mark_eV": -4.6, "upper_mark_eV": -1.6}, "Hg 5d": {"electrons_per_atom": 10.0, "centre_eV": -6.93, "lower_mark_eV": -7.3, "upper_mark_eV": -5.9}, "Si 3p": {"electrons_per_atom": 2.2, "centre_eV": null, "lower_mark_eV": null, "upper_mark_eV": -2.4}, "Se 4p": {"electrons_per_atom": 4.7, "centre_eV": -3.03, "lower_mark_eV": -6.2, "upper_mark_eV": -0.7}, "S 3p": {"electrons_per_atom": 4.8, "centre_eV": -3.34, "lower_mark_eV": -6.3, "upper_mark_eV": -0.8}}, "shares_within_0.3_eV_of_the_valence_band_top_percent": {"Se 4p": 58, "Ag 4d": 23, "S 3p": 15, "Hg 5d": 1, "Si 3p": 1, "the rest": 3}, "shares_within_0.3_eV_of_the_conduction_band_bottom_percent": {"Se 4p": 29, "Ag 4d": 5, "S 3p": 2, "Hg 5d": 1, "Si 3p": 1, "the rest": 62}, "shares_of_the_highest_filled_state_percent": {"Se 4p": 66, "Ag 4d": 22, "S 3p": 10, "Hg 5d": 1, "the rest": 2}, "shares_of_the_lowest_empty_state_percent": {"Se 4p": 26, "Ag 4d": 6, "Hg 5d": 1, "Si 3p": 1, "the rest": 66}}, "ground_state": {"method": "r²SCAN+rVV10", "program": "our DFT code", "energy_above_hull_meV_per_atom": 42, "magnetic_order": "none"}, "notes_on_the_results": {"notes": ["Part of Si 3p lies far down, among the s bands, which pull its lower mark down to −13.4 eV, and can pull its centre too, which comes out at −6.75 eV, so neither is given as a value.", "The rest of the states lies in shells that aren't named, such as most elements' outer s, or in no orbital, as between the atoms. At the conduction-band bottom it is so large that the named shells are a poor description. Most metals' empty p shells aren't projected on, so their neighbours' counts and shares take in part of that weight.", "The remaining notes are on the crystal's structure and ground state.", "The crystal's relaxation moved far from the starting structure."]}, "run_times": {"this_property": ["Our DFT code, r²SCAN+rVV10 single point with density of states (8 atoms, 180 k-points, 1,210-point k-mesh for the density of states): 48 s on 16 vCPUs (Intel Xeon)."]}}